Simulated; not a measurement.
{"formula": "ReBrCl6", "space_group": "C2/c", "property": "magnetic ground state among collinear orders", "method": {"name": "r²SCAN+rVV10", "program": "dft", "known_error": "On insulators without a U in our tests, it told rightly whether a magnet has a net moment or is an antiferromagnet in 124 of 135, missed measured ordered moments by 0.4 μB on average, and gave an order to 9 of 22 that really have none. Its competing phases and elements may have used any of our builds. Put on one zero, their energies agreed within 0.13 meV per atom in nine of ten, but about one magnetic run in fifty ended in another state."}, "notes": ["The moments are spins alone, and a site's is that within a sphere whose radius is about 0.4 of its atom's shortest bond. That holds only a third to three quarters of a 4d or 5d ion's spin.", "A label such as Cl1 counts that element's sites, in the structure's order.", "The values with spin–orbit coupling rest on a further run, with no atom moved and the spins started along c. All the others leave it out.", "Without a U, the gap in r²SCAN+rVV10 of a compound with moments on an open d shell can be several times too narrow.", "The magnetic orders were compared without spin–orbit coupling, which is strong on Re, and can change which is lowest."], "caution": "Some of these results are doubtful; see the notes after them.", "structure": {"cell": {"a": 12.561, "b": 6.776, "c": 10.534, "beta": 108.72}, "sites": [["Re", "4c", 0.25, 0.25, 0], ["Br", "4e", 0, 0.4627, 0.25], ["Cl", "8f", 0.0919, 0.063, 0.9155], ["Cl", "8f", 0.1386, 0.4575, 0.4698], ["Cl", "8f", 0.2382, 0.2163, 0.21]], "relaxed_in": "r²SCAN+rVV10", "starting_structure": "a calculated one from the Alexandria database"}, "values": {"magnetic_order": "antiferromagnetic", "kind_of_order_is_decided_in_this_method": true, "net_moment_μB_per_formula_unit": 0.0, "site_moments_μB": {"Re": [1.05, -1.05], "Cl1": [0.06, -0.06], "Cl3": [0.07, -0.07]}, "with_spin_orbit": {"sizes_of_spin_moments_μB": {"Re": 1.02}}, "without_it_on_the_same_k_points": {"sizes_of_spin_moments_μB": {"Re": 1.05}}, "list_of_orders": [{"order": "the ground state's order (spins opposed in half of the Re–Re pairs at 6.27 Å, all at 6.78 Å and half at 7.13 Å)", "energy_meV_per_magnetic_atom": -11.1}, {"order": "spins opposed in all of the Re–Re pairs at 6.27 Å, half at 6.78 Å and none at 7.13 Å", "energy_meV_per_magnetic_atom": -10.9}, {"order": "spins opposed in none of the Re–Re pairs at 6.27 Å, half at 6.78 Å and all at 7.13 Å", "energy_meV_per_magnetic_atom": -8.9}, {"order": "spins opposed in half of the Re–Re pairs at 6.27 Å, 3/4 at 6.78 Å and half at 7.13 Å", "energy_meV_per_magnetic_atom": -6.2}, {"order": "parallel spins", "energy_meV_per_magnetic_atom": 0}]}, "ground_state": {"method": "r²SCAN+rVV10", "program": "dft", "energy_above_hull_meV_per_atom": 47}, "notes_on_the_results": {"notes": ["By their coarse meshes of k-points, the list's energies can be several meV off.", "Spins are opposed in half of the Re–Re pairs at 6.26 Å and in all at 6.78 Å. The spins form alternating (111) layers, 4.8 Å apart. With its spins parallel, the net moment is 2.00 μB per formula unit, which counts the spin outside the spheres too.", "This is the lowest state found from 15 collinear starts. The list's distances and energies, per Re, are from rougher runs with fewer k-points, on the structure relaxed from parallel spins. With the two compared states relaxed and with the full k-points, this state lies 11.7 meV per Re below parallel spins. The list leaves out further states, from −6.0 up.", "In its magnetic order, a distortion shifts atoms by up to 0.01 Å, which is averaged out in the structure that is given."]}}